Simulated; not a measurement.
{"formula": "CuAuSn2Se4", "space_group": "Fmm2", "property": "Bader charges", "method": {"name": "r²SCAN+rVV10, with Bader's analysis of the density", "program": "our DFT code", "known_error": "In our tests on over 100 crystals, our DFT code's and VASP's mean charges of an element differed by 0.01 e in the median, and by about 0.3 e at most, in perchlorates, where our DFT code's match a calculation with all the electrons."}, "notes": ["Sites are numbered by element in the order of the structure's list, and are given only where an element's atoms differ by 0.05 e or more.", "A Bader charge is not an oxidation state: in a salt it's usually smaller, and in an alloy it also counts how the atoms share the space.", "Our own script averages the atoms' charges, and gives any maximum of the density on a bond between two like atoms of a non-metal or metalloid to those atoms.", "Electrons between the atoms, as in an electride, count as an atom's unless the density has a maximum there.", "The values leave out spin–orbit coupling."], "caution": "The crystal's structure or ground state is in some doubt; see the notes after the results.", "structure": {"cell": {"a": 8.406, "b": 10.779, "c": 8.645}, "sites": [["Cu", "4a", 0, 0, 0], ["Au", "4a", 0, 0, 0.3273], ["Sn", "8b", 0.25, 0.25, 0.2187], ["Se", "8c", 0, 0.2227, 0.0198], ["Se", "8d", 0.2132, 0, 0.7948]], "relaxed_in": "r²SCAN+rVV10", "starting_structure": "a calculated one from the Alexandria database"}, "values": {"mean_charges_e": {"Cu": 0.5, "Au": -0.06, "Sn": 1.02, "Se": -0.62}, "charges_of_unlike_sites_e": {"Se1": -0.73, "Se2": -0.51}, "mean_basin_volumes_Å3": {"Cu": 13.4, "Au": 25.7, "Sn": 22.1, "Se": 28.2}}, "ground_state": {"method": "r²SCAN+rVV10", "program": "our DFT code", "energy_above_hull_meV_per_atom": 136, "magnetic_order": "none"}, "notes_on_the_results": {"notes": ["The remaining notes are on the crystal's structure and ground state.", "The crystal's relaxation moved far from the starting structure."]}, "run_times": {"this_property": ["Our DFT code, r²SCAN+rVV10 single point with Bader charges (8 atoms, 432 k-points): 54 s on 4 vCPUs (AMD EPYC)."]}}